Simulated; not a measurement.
{"formula": "La3MgSn12", "space_group": "P4/mmm", "property": "orbital make-up of the electronic states", "method": {"name": "r²SCAN, with Löwdin's projections of the states", "program": "our DFT code", "known_error": "In our tests on 61 crystals, our DFT code and VASP agreed within 0.05 eV on a centre and 1 point on a share nine times in ten, but another choice of orbitals often changes a share by 10 to 60% of itself, and typically moves a centre by 0.1 eV, or by 0.3 for an early metal's d and 0.7 for a metal's p."}, "notes": ["Our DFT code projects the states on free atoms' orbitals, made orthogonal by Löwdin's method, and our own script averages over energy, so counts and shares are approximate.", "A shell's centre is the mean energy of the middle 80% of its filled states, over all its element's atoms, and its marks are the means around their 10% and 90% points. Its count includes its share of the bonds, so a formally empty shell has one too.", "Energies are from the Fermi level, and states are counted down to −12 eV, or −17 for La 5d, Sn 5s and Sn 5p. A shell may have gaps between its marks, so its centre is a mean and needn't be a level. Weight in a distant band can pull a mark far out, and the centre too.", "Densities of states are of both spins, and are converged to about 5%, except beside narrow peaks and in dips. Those at the Fermi level are averaged over about 0.1 eV, so beside a steep edge they take in its tail.", "The rest of the states lies in shells that aren't named, such as most elements' outer s, or in no orbital, as between the atoms. Most metals' empty p shells aren't projected on, so their neighbours' counts and shares take in part of that weight.", "The d shell of La is wide enough to take in part of the neighbours' states, so its weight in the filled states and at the Fermi level can be too high.", "The f shell of La is empty in the free atom, so its count is mixed in from other states, and its weight in the filled states and at the Fermi level depends much on the projection.", "These states are calculated without spin–orbit coupling, which would split Sn 5p.", "The remaining notes are on the crystal's structure and ground state.", "r²SCAN puts grey tin, the reference for Sn, about 0.1 eV per atom too far below white tin, the metal (against the real difference in Mehl et al., arXiv:2010.07168). So a metal's formation energy can be about 0.1 eV too high for each Sn atom, as our fit to measured intermetallics also finds, with a wide scatter. That changes its energy above the hull only where elemental Sn is a competing phase."], "values": {"filled_shells": {"La 5d": {"electrons_per_atom": 2.4, "centre_eV": -2.91, "lower_mark_eV": -7.5, "upper_mark_eV": -0.6}, "La 4f": {"electrons_per_atom": 0.2, "centre_eV": -1.25, "lower_mark_eV": -4.5, "upper_mark_eV": -0.1}, "Sn 5s": {"electrons_per_atom": 1.6, "centre_eV": -6.99, "lower_mark_eV": -9.6, "upper_mark_eV": -2.4}, "Sn 5p": {"electrons_per_atom": 2.5, "centre_eV": -2.93, "lower_mark_eV": -7.6, "upper_mark_eV": -0.7}}, "states_at_the_fermi_level_per_eV_per_atom": 0.54, "mean_states_per_eV_per_atom_in_ranges_from_the_fermi_level": {"−1.5 to 0 eV": 0.47, "−0.3 to 0 eV": 0.47, "0 to 0.3 eV": 0.61, "0 to 1.5 eV": 0.62}, "shares_at_the_fermi_level_percent": {"Sn 5p": 58, "La 5d": 17, "Sn 5s": 11, "La 4f": 7, "the rest": 7}, "states_at_the_fermi_level_per_eV_per_atom_of_its_element": {"La 5d": 0.48, "La 4f": 0.2, "Sn 5s": 0.081, "Sn 5p": 0.41}}, "structure": {"cell": {"a": 4.782, "c": 18.963}, "sites": [["La", "1a", 0, 0, 0], ["La", "2g", 0, 0, 0.2507], ["Mg", "1b", 0, 0, 0.5], ["Sn", "1c", 0.5, 0.5, 0], ["Sn", "1d", 0.5, 0.5, 0.5], ["Sn", "2h", 0.5, 0.5, 0.2547], ["Sn", "4i", 0, 0.5, 0.1267], ["Sn", "4i", 0, 0.5, 0.3844]], "relaxed_in": "r²SCAN", "starting_structure": "a calculated one from the Alexandria database"}, "ground_state": {"method": "r²SCAN", "program": "our DFT code", "energy_above_hull_meV_per_atom": 56, "magnetic_order": "none"}, "notes_on_the_results": {"notes": ["Within 1.5 eV of the Fermi level the density of states, per eV and atom and averaged over about 0.1 eV, is highest (0.68) at +0.85 eV. Within 1.5 eV of the Fermi level it is lowest (0.28) at −0.40 eV."]}, "run_times": {"this_property": ["Our DFT code, r²SCAN single point with density of states (16 atoms, 192 k-points, 784-point k-mesh for the density of states): 57 s on 16 vCPUs (Intel Xeon)."]}}